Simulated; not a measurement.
{"formula": "Cs2SrPa2O7", "space_group": "I4/mmm", "property": "band gap under pressure", "method": {"name": "r²SCAN, from cells of slightly less and more volume with the shape and atoms relaxed, at 0 K", "program": "dft", "known_error": "In our tests of r²SCAN on nine mostly stiff crystals without moments, the gap's dE/d ln V was on average 1.0 eV from the measured one and its dE/dP 7 meV per GPa, though a soft crystal's error per GPa can be many times that."}, "notes": ["The slopes leave out spin–orbit coupling, which can change them.", "The remaining notes are on the crystal's structure and ground state.", "Few compounds of Pa have been made, so a missing competing phase is likelier than usual.", "Where empty 5f levels set the gap, that in r²SCAN can be far narrower than a hybrid functional's, and we haven't tested it against measurement.", "With spin–orbit coupling a gap in r²SCAN is usually too narrow, so it needn't be nearer the real one than the gap without."], "caution": "Some of these results are doubtful; see the notes after them.", "structure": {"cell": {"a": 4.405, "c": 23.839}, "sites": [["Cs", "4e", 0, 0, 0.194], ["Sr", "2a", 0, 0, 0], ["Pa", "4e", 0, 0, 0.4091], ["O", "2b", 0, 0, 0.5], ["O", "4e", 0, 0, 0.324], ["O", "8g", 0, 0.5, 0.0782]], "relaxed_in": "r²SCAN", "starting_structure": "a calculated one from the Alexandria database"}, "values": {"gap_slope_with_pressure_meV_per_GPa": -4.0, "gap_slope_with_log_volume_eV": 0.25, "least_direct_gap_slope_with_log_volume_eV": 0.42, "hydrostatic_bulk_modulus_GPa": 62.7}, "ground_state": {"method": "r²SCAN", "program": "dft", "energy_above_hull_meV_per_atom": 0, "band_gap_eV": 3.51, "band_gap_with_spin_orbit_eV": 3.04, "magnetic_order": "none"}, "notes_on_the_results": {"notes": ["With 2% less and more volume (steps of 0.02 in ln V), and the shape and atoms relaxed, the pressure changes by +1.38 and −1.13 GPa, which is a bulk modulus of 62.7 GPa. Each 1% of volume changes a by 0.20% and c by 0.60%.", "The r²SCAN gap changes by −8 meV when squeezed and by +2 meV when stretched, so dE/d ln V is 0.25 eV and dE/dP is −4.0 meV per GPa. The two sides differ, so that slope is rough.", "The least direct gap changes by −9 meV when squeezed and by +7 meV when stretched, so its dE/d ln V is 0.42 eV and its dE/dP is −6.7 meV per GPa.", "A slope of under 1 eV in the volume is within the method's error, so even its sign is unsure."]}, "run_times": {"this_property": ["r²SCAN relaxation in a fixed cell, 7 runs (12 atoms, 243 k-points): from 11 s (1 step) to 18 s (5 steps) on 16 vCPUs (Intel Xeon), summing to 98 s.", "r²SCAN single point with band energies, 3 runs (12 atoms, 49 k-points): from 19 s (bands at 27 k-points) to 20 s (bands at 28 k-points) on 4 vCPUs (Intel Xeon), summing to 58 s.", "Together these used 30 vCPU-minutes."]}}